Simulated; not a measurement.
{"formula": "Cd0.5Zn0.5GeP2", "space_group": "I-42d", "property": "random alloy", "of": {"alloy": "Cd1-xZnxGeP2", "x": 0.5}, "method": {"name": "r²SCAN on a special quasirandom cell of 128 atoms, at 0 K and without the entropy of mixing; the gap is HSE06's without spin–orbit coupling, self-consistent on one k-point, plus what a dense mesh adds in the end members, and with degenerate band edges averaged", "program": "The DFT code, and icet 4.0 for the arrangement", "known_error": "In our tests on 14 alloys of tetrahedral semiconductors, the gap (with spin–orbit coupling, where that was calculated) was on average 0.2 eV narrower than the measured one (mostly at low temperature); outside the nitrides the bowing was on average 0.1 eV off, and usually too small; and six alloys' interaction parameters lay on average 0.03 eV from those fitted to phase diagrams, usually above."}, "notes": ["A point with no name holds a band edge of an end member, and in the alloy may lie on a valley's slope.", "The distances are means over each shared site's 4 nearest atoms.", "Our list of phases has no other structure of this formula, so none was compared.", "Coordinates of k are in the reciprocal axes of the conventional cell."], "caution": "Some of these results are doubtful; see the notes after them.", "values": {"band_gap_eV": 1.92, "band_gap_with_spin_orbit_eV": 1.91, "gap_type": null, "valence_top_at": "Γ", "conduction_bottom_at": "zone-boundary point k = (0.5, 0.5, 0)", "least_direct_gap_eV": 1.96, "gaps_to_the_conduction_edge_at_other_points_eV": {"near k = (0.14, 0, 1)": 1.96}, "bowing_at_this_x_eV": 0.35, "end_members_gaps_in_this_structure_eV": {"CdGeP2": 1.67, "ZnGeP2": 1.89}, "mixing_energy_meV_per_atom": 11.9, "interaction_parameter_eV_per_shared_site": 0.191, "formation_energy_eV_per_atom": -0.218, "density_g_per_cm3": 4.38, "volume_Å3_per_atom": 21.17, "volume_above_vegards_law_percent": 0.1, "mean_nearest_neighbour_distances_Å": {"Cd–P": 2.53, "Zn–P": 2.39}}, "structure": {"cell": {"a": 5.596, "c": 10.816}, "sites": [[{"Cd": 0.5, "Zn": 0.5}, "4a", 0, 0, 0], ["Ge", "4b", 0, 0, 0.5], ["P", "8d", 0.2691, 0.25, 0.125]], "relaxed_in": "r²SCAN", "starting_structure": "one between the relaxed CdGeP2 and ZnGeP2, both begun in the structure of CdGeP2, which is a measured one from the Crystallography Open Database"}, "ground_state": {"method": "r²SCAN", "program": "dft", "energy_above_hull_meV_per_atom": 12}, "notes_on_the_results": {"notes": ["The direct and indirect gaps are too close to tell which is the smaller.", "The bowing is of the gap from Γ to zone-boundary point k = (0.5, 0.5, 0), which is 1.96 eV in CdGeP2 and 2.06 in ZnGeP2.", "The structure is the supercell's average, in CdGeP2's symmetry, and the atoms lie up to 0.16 Å from its sites. A learned potential took the relaxation's first steps, and DFT finished it.", "The formation energy is relative to hcp Cd, hcp Zn, diamond Ge and black P (measured enthalpies start from red P or else from white P, which lies higher)."]}, "run_times": {"this_property": ["r²SCAN single point, 7 runs (8 atoms): from 6 s (75 k-points, spin-polarised) to 13 s (128 k-points) on 4 vCPUs (AMD EPYC), summing to 62 s.", "r²SCAN relaxation, 3 runs (8 atoms): from 6 s (75 k-points, 4 steps) to 7 s (36 k-points, 5 steps) on 4 vCPUs (AMD EPYC), summing to 20 s.", "r²SCAN relaxation (128 atoms, 2×2×2 k-mesh, 4 steps): 2.3 min on 16 vCPUs (AMD EPYC).", "r²SCAN single point with band energies, 6 runs (8 atoms): from 4 s (75 k-points, bands at 3 k-points) to 12 s (75 k-points, bands at 62 k-points) on 4 vCPUs (AMD EPYC), summing to 45 s.", "r²SCAN single point with band energies (128 atoms, 1 k-point, bands at 6 k-points): 70 s on 16 vCPUs (AMD EPYC).", "The learned potential PET-MAD, first guess at the structure, which DFT may not use (8 atoms): 14 s on 4 vCPUs (AMD EPYC).", "The learned potential PET-MAD, relaxations of the shaken end members, with the choice of their supercell (128 atoms): 78 s on 4 vCPUs (AMD EPYC).", "HSE06 single point with band energies, 4 runs (8 atoms, bands at 4 k-points): from 18 s (16 k-points) to 31 s (5×5×5 k-mesh) on 16 vCPUs (AMD EPYC), summing to 95 s.", "icet and the learned potential PET-MAD, search for a special quasirandom structure, and its relaxation to start DFT from (128 atoms): 84 s on 4 vCPUs (AMD EPYC).", "r²SCAN+SOC single point with band energies, 2 runs (8 atoms, 16 k-points, bands at 4 k-points): 14 to 18 s each on 4 vCPUs (AMD EPYC).", "HSE06 single point with unfolded bands (128 atoms, 1 k-point, bands at 3 k-points): 29 min on 32 vCPUs (AMD EPYC).", "Together these used 17 vCPU-hours.", "Its runs, timed or not, include those on its pure end members."]}}